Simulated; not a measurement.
{"formula": "Ca2AuGe", "space_group": "P2_1/m", "property": "Bader charges", "method": {"name": "r²SCAN, with Bader's analysis of the density", "program": "our DFT code", "known_error": "In our tests on over 100 crystals, our DFT code's and VASP's mean charges of an element differed by 0.01 e in the median, and by about 0.3 e at most, in perchlorates, where our DFT code's match a calculation with all the electrons."}, "notes": ["A Bader charge is not an oxidation state: in a salt it's usually smaller, and in an alloy it also counts how the atoms share the space.", "Our own script averages the atoms' charges, and gives any maximum of the density on a bond between two like atoms of a non-metal or metalloid to those atoms.", "Electrons between the atoms, as in an electride, count as an atom's unless the density has a maximum there.", "The values leave out spin–orbit coupling."], "values": {"mean_charges_e": {"Ca": 1.39, "Au": -1.47, "Ge": -1.31}, "mean_basin_volumes_Å3": {"Ca": 15.1, "Au": 35.8, "Ge": 34.9}}, "structure": {"cell": {"a": 5.775, "b": 4.514, "c": 8.223, "beta": 109.78}, "sites": [["Ca", "2e", 0.2071, 0.25, 0.4235], ["Ca", "2e", 0.717, 0.25, 0.9337], ["Au", "2e", 0.1559, 0.25, 0.7828], ["Ge", "2e", 0.6406, 0.25, 0.2882]], "relaxed_in": "r²SCAN", "starting_structure": "a calculated one from the Alexandria database"}, "ground_state": {"method": "r²SCAN", "program": "our DFT code", "energy_above_hull_meV_per_atom": 50, "magnetic_order": "none"}, "run_times": {"this_property": ["Our DFT code, r²SCAN single point with Bader charges (8 atoms, 480 k-points): 12 s on 16 vCPUs (AMD EPYC)."]}}